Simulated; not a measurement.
{"formula": "C4H9Cl3Sn", "space_group": "P2_1/m", "property": "relaxed structure and formation energy", "method": {"name": "r²SCAN+rVV10", "program": "dft", "known_error": "On molecular and organic crystals with hydrogen in our tests, none with a Hubbard U, it put 14 formation energies 0.1 eV per atom below their measured enthalpies, and made volumes 5% too small, on average. Its competing phases and elements may have used any of our builds. Put on one zero, their energies agreed within 0.13 meV per atom in nine of ten, but about one magnetic run in fifty ended in another state."}, "notes": ["A learned potential took the relaxation's first steps, and DFT finished it. No distortion of lower symmetry was looked for, except any that an order of spins or orbitals brings, so the crystal may be unstable against one.", "The values with spin–orbit coupling rest on a further run, with no atom moved. All the others leave it out.", "The hull is built from a list of measured and predicted phases of these elements, in the same method. Most of those were relaxed by a learned potential and then loosely by DFT, which in a few left the potential's cell as it was.", "The formation energy leaves out zero-point energy, which matters with so much hydrogen.", "The cohesive energy is relative to free atoms, and not to free molecules.", "The groups are judged by their atoms' distances, and leave out bonds to metals.", "A label such as C1 counts that element's sites, in the structure's order.", "Our list of phases has no other structure of this formula, so none was compared.", "In a crystal of molecules, the gap in r²SCAN+rVV10 was typically 35 to 45% narrower than by G₀W₀ in our tests."], "caution": "Some of these results are doubtful; see the notes after them.", "structure": {"cell": {"a": 6.172, "b": 9.932, "c": 7.676, "beta": 112.59}, "sites": [["Sn", "2e", 0.0711, 0.25, 0.0025], ["C", "2e", 0.0451, 0.25, 0.7062], ["C", "2e", 0.7859, 0.25, 0.5802], ["C", "4f", 0.171, 0.1235, 0.6845], ["H", "2e", 0.772, 0.25, 0.4335], ["H", "4f", 0.0873, 0.0314, 0.7048], ["H", "4f", 0.1659, 0.1229, 0.54], ["H", "4f", 0.305, 0.6605, 0.4006], ["H", "4f", 0.3548, 0.1221, 0.7806], ["Cl", "2e", 0.7325, 0.25, 0.0727], ["Cl", "4f", 0.2821, 0.0679, 0.1893]], "relaxed_in": "r²SCAN+rVV10", "before_relaxation": {"source": "a measured one from the Crystallography Open Database", "space_group": "P2_1/m", "cell": {"a": 6.289, "b": 10.341, "c": 7.632, "beta": 112.77}, "sites": [["Sn", "2e", 0.0921, 0.25, 0.0135], ["C", "2e", 0.0534, 0.25, 0.7183], ["C", "2e", 0.7961, 0.25, 0.5961], ["C", "4f", 0.1722, 0.1294, 0.6873], ["H", "2e", 0.7735, 0.25, 0.4644], ["H", "4f", 0.0946, 0.0532, 0.7075], ["H", "4f", 0.1661, 0.129, 0.5583], ["H", "4f", 0.2726, 0.6725, 0.3804], ["H", "4f", 0.3319, 0.129, 0.7761], ["Cl", "2e", 0.7603, 0.25, 0.0759], ["Cl", "4f", 0.2936, 0.0754, 0.1932]]}}, "values": {"formation_energy_eV_per_atom": -0.414, "energy_above_hull_meV_per_atom": 38, "cohesive_energy_eV_per_atom": 3.9, "band_gap_eV": 3.73, "gap_is_direct": true, "least_direct_gap_eV": 3.73, "density_g_per_cm3": 2.16, "volume_Å3_per_atom": 12.78, "magnetic_order": "none", "formation_energy_with_spin_orbit_eV_per_atom": -0.413, "band_gap_with_spin_orbit_eV": 3.74, "least_direct_gap_with_spin_orbit_eV": 3.74, "covalent_groups_of_non_metals_per_formula_unit": {"C4H9": 1}, "dimensions_of_bonding": 0, "is_polar": false, "nearest_neighbours_Å": {"C–H": 1.09, "C–C": 1.52, "Sn–C": 2.22, "Sn–Cl": 2.35}, "neighbours": {"Sn": "1 C at 2.22 Å and 3 Cl (1 at 2.35 and 2 at 2.36 Å) [SnCCl₃ tetrahedron, angles 100 to 121°]", "C1": "3 C at 1.52 Å and 1 Sn at 2.22 Å", "C2 and C3": "3 H at 1.09 to 1.10 Å and 1 C at 1.52 Å", "H1, H2, H3, H4 and H5": "1 C at 1.09 to 1.10 Å", "Cl1 and Cl2": "1 Sn at 2.35 to 2.36 Å"}, "lowest_mixture_of_other_formulas": [{"formula": "CH4", "space_group": "I-43m", "share_of_atoms": 0.662, "formation_energy_eV_per_atom": -0.258, "structure_is_from": "the Materials Project"}, {"formula": "SnCl4", "space_group": "P2_1/c", "share_of_atoms": 0.147, "formation_energy_eV_per_atom": -1.183, "structure_is_from": "the Materials Project"}, {"formula": "C", "share_of_atoms": 0.103}, {"formula": "SnCl2", "space_group": "Pnma", "share_of_atoms": 0.088, "formation_energy_eV_per_atom": -1.218, "structure_is_from": "the Materials Project"}], "energy_above_that_mixture_meV_per_atom": 38}, "measured": ["Measured at 203 K: a = 6.289 Å, b = 10.341 Å, c = 7.632 Å and β = 112.77° (Reuter et al., Acta Crystallographica C, 2002; COD 2012642). The relaxed volume is 5.1% smaller. In the measured cell, the relaxed fractional coordinates put every atom but H within 0.17 Å of its measured place, and every H within 0.24 Å. A measured place of H is often rough, above all where it was found with X-rays, which hardly see H and put it too near the atom that it is bonded to. One Sn atom's nearest C in the measured crystal lies at 2.17 Å, and in the relaxed one those two lie 2.22 Å apart. Either the calculation or the measurement may be at fault, since published coordinates are often much less sure than the cell.", "Measured: volume 13.46 Å³/atom (203 K, diffraction)."], "notes_on_the_results": {"notes": ["In a separate calculation of its elastic constants at 0 K, a strain lowered the structure's energy, so it came out mechanically unstable. These values are for it undistorted.", "Its volume ends 5% smaller than in the measured structure from which it began. The calculation leaves out thermal and zero-point expansion.", "The strongest bonds, judged by their lengths, form separate SnC₄H₉Cl₃ groups, and the shortest contact between those is H–H at 2.46 Å. Between atoms other than H it is C–Cl at 3.67 Å.", "The formation energy is relative to grey Sn, graphite, H₂ molecules and Cl₂ molecules.", "The relaxed crystal is itself among the listed phases, and the Materials Project or the COD lists a sample in its space group.", "No moments survive from a start with parallel spins.", "The band gap is direct, at the zone-boundary point k = (0, 0, 0.5). The valence bands are as high at a point near k = (0.17, 0, −0.5), to within 0.01 eV. The conduction bands are as low at a point near k = (0.08, 0, −0.43), to within 0.01 eV. Here k is in the reciprocal axes of the conventional cell."]}, "run_times": {"relaxation_and_ground_state": ["The learned potential PET-MAD, first guess at the structure, which DFT may not use (34 atoms): 20 s on 4 vCPUs (AMD EPYC).", "r²SCAN+rVV10 single point (34 atoms, 24 k-points, spin-polarised): 11 s on 16 vCPUs (AMD EPYC).", "r²SCAN+rVV10 single point (34 atoms, 20 k-points): 13 s on 4 vCPUs (AMD EPYC).", "r²SCAN+rVV10 relaxation, 2 runs (34 atoms): 12 s (108 k-points, 2 steps) and 15 s (24 k-points, 11 steps) on 16 vCPUs (AMD EPYC).", "r²SCAN+rVV10 single point with band energies, 4 runs (34 atoms, 24 k-points): from 6 s (bands at 15 k-points) to 11 s (bands at 40 k-points) on 16 vCPUs (AMD EPYC), summing to 35 s.", "r²SCAN+rVV10+SOC single point with band energies (34 atoms, 20 k-points, bands at 15 k-points): 17 s on 16 vCPUs (AMD EPYC).", "Together these used 26 vCPU-minutes."]}}